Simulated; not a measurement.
{"material": "amorphous Hf₀.₈Sc₀.₂O₁.₉ on 4H-SiC", "family": "amorphous insulators on GaN and silicon carbide", "design": {"channel": "4H-SiC", "host": "Hf", "guest": "Sc", "share": 0.2, "nitrogen": 0}, "what": "one cell of amorphous Hf₀.₈Sc₀.₂O₁.₉", "formula": "Hf24Sc6O57", "method": "Quenched from the melt with the learned potential PET-MAD, which also gave the vibrations, and relaxed with its cell in r²SCAN (our DFT code). The gap with vibrations is from one snapshot, so its difference from the gap at rest is noisy. A gap is at Γ. It passes over one filled level for every 20 anions, and up to as many empty ones that are spread over fewer than ten atoms. The optical permittivity is from r²SCAN in VASP.", "check_against_measurements": {"summary": "Barriers for holes were compared with 18 photoemission values from three groups, mostly of simple oxides on GaN. A change of insulator within one group's values was 0.63 eV off, against 1.03 eV for predicting no change, but among the metal oxides alone it was hardly better than predicting no change. Barriers for electrons failed the same check (1.6 eV off, no better than no change), and oxynitrides, the interface's own dipole and the other properties are unchecked.", "properties": {"barrier for holes": {"bar": "missed, with an error in a change of 0.63 eV, where 0.5 was allowed and predicting no change gives 1.03", "least_change_taken_as_resolved": "0.65 eV"}}, "failed": {"barrier for electrons": "an error in a change of 1.63 eV, against a bar of 0.50 and 1.60 for predicting no change"}}, "known_limit": "Against 12 measured cases on GaN and SiC, ten of this method's conduction edges were within about 0.8 eV, as often high as low. MgO's was about 3 eV too low, and that of an oxide of Al and Ti 1.5 eV too high. So a change in the barrier for electrons between insulators was no better than predicting none.", "caveats": ["By our own rule, a cell is partly crystallised if its cations' strongest Bragg peak is over half a perfect crystal's. Glassy ones have 0.15 to 0.4 of it, and some lie between.", "The hybrid's gaps of these glasses can miss those of real films by about 2 eV either way. Silica's is 9.9 eV against a measured 8.9 (Afanas'ev and Stesmans, 2000), and MgO's barriers on GaN are 2.3 eV for holes and 0.1 for electrons, against a measured 1.2 and 2.8 (Supardan and colleagues, 2019)."], "quench_ps": 13.8, "partly_crystallised": false, "density_g_cm3": 7.757, "optical_permittivity_zz": 4.011, "gap_ev": {"r2scan": 4.472, "hse06": 5.591, "dielectric_dependent_pbe0": 6.342, "dielectric_dependent_pbe0_with_vibrations": 6.024}, "cations": {"Hf": {"anions_around": 6.125, "median_bond_angstrom": 2.082}, "Sc": {"anions_around": 5.833, "median_bond_angstrom": 2.129}}, "largest_force_left_ev_angstrom": 0.052, "structure_from_learned_potential": {"lattice_angstrom": [[10.558, 0.0, 0.0], [0.0, 10.558, 0.0], [0.0, 0.0, 10.558]], "sites_fractional": [["O", 0.7486, 0.9643, 0.5542], ["O", 0.2204, 0.3682, 0.016], ["O", 0.5722, 0.0646, 0.7068], ["Hf", 0.2957, 0.7595, 0.8068], ["O", 0.9867, 0.9201, 0.9973], ["Hf", 0.2134, 0.6755, 0.3204], ["O", 0.588, 0.506, 0.6697], ["O", 0.7276, 0.467, 0.4555], ["O", 0.1294, 0.662, 0.742], ["Hf", 0.839, 0.3701, 0.103], ["O", 0.0243, 0.0294, 0.2119], ["O", 0.7789, 0.1049, 0.1449], ["O", 0.2209, 0.5016, 0.2598], ["Hf", 0.6084, 0.6767, 0.1064], ["O", 0.5189, 0.3229, 0.8487], ["Hf", 0.902, 0.3389, 0.7746], ["O", 0.5401, 0.103, 0.0059], ["O", 0.7726, 0.2219, 0.6847], ["Hf", 0.4638, 0.5933, 0.5429], ["Hf", 0.1435, 0.915, 0.1155], ["O", 0.9334, 0.3484, 0.2783], ["O", 0.9622, 0.8906, 0.7224], ["O", 0.5533, 0.566, 0.2482], ["O", 0.2533, 0.886, 0.2792], ["O", 0.1377, 0.6429, 0.4854], ["Sc", 0.8879, 0.0577, 0.6738], ["O", 0.0067, 0.249, 0.0507], ["Hf", 0.3543, 0.0356, 0.6449], ["O", 0.0861, 0.7354, 0.1839], ["O", 0.4252, 0.9131, 0.7988], ["O", 0.977, 0.6832, 0.9367], ["Hf", 0.9102, 0.6749, 0.1207], ["O", 0.9536, 0.1548, 0.5011], ["Hf", 0.5865, 0.4069, 0.3285], ["O", 0.7717, 0.5433, 0.1159], ["O", 0.7929, 0.2697, 0.9362], ["O", 0.9983, 0.898, 0.457], ["O", 0.6421, 0.7157, 0.5212], ["Sc", 0.119, 0.5448, 0.924], ["O", 0.697, 0.2279, 0.4047], ["O", 0.3008, 0.5908, 0.9022], ["Sc", 0.1492, 0.4877, 0.6215], ["Hf", 0.6071, 0.0915, 0.506], ["Sc", 0.5837, 0.8481, 0.6814], ["O", 0.5018, 0.8213, 0.1616], ["O", 0.228, 0.8797, 0.6573], ["O", 0.5485, 0.6032, 0.9502], ["Hf", 0.8598, 0.3209, 0.4505], ["Hf", 0.0791, 0.0646, 0.3879], ["O", 0.3839, 0.7037, 0.4048], ["Hf", 0.5995, 0.1437, 0.1853], ["Hf", 0.3193, 0.2671, 0.4257], ["Hf", 0.9028, 0.0883, 0.0127], ["O", 0.788, 0.0164, 0.864], ["O", 0.437, 0.4311, 0.445], ["Hf", 0.8053, 0.8059, 0.4488], ["O", 0.3355, 0.5041, 0.662], ["Hf", 0.7638, 0.5715, 0.6399], ["Hf", 0.4642, 0.5001, 0.8213], ["O", 0.8196, 0.749, 0.2775], ["Sc", 0.3746, 0.0148, 0.9492], ["Hf", 0.1263, 0.361, 0.1818], ["Hf", 0.8575, 0.8189, 0.8723], ["Hf", 0.0697, 0.7869, 0.6035], ["O", 0.6667, 0.3255, 0.1692], ["O", 0.0006, 0.1584, 0.8155], ["O", 0.5759, 0.0165, 0.3277], ["Hf", 0.1631, 0.224, 0.9071], ["O", 0.445, 0.187, 0.548], ["Sc", 0.4405, 0.8727, 0.3284], ["O", 0.7305, 0.744, 0.7521], ["O", 0.3008, 0.1359, 0.8052], ["O", 0.8983, 0.6883, 0.5585], ["O", 0.2373, 0.0838, 0.4953], ["Hf", 0.6358, 0.1805, 0.8432], ["O", 0.7636, 0.7777, 0.0342], ["O", 0.4768, 0.9306, 0.531], ["O", 0.2636, 0.8511, 0.9729], ["O", 0.4518, 0.7045, 0.7056], ["O", 0.2169, 0.0861, 0.0341], ["O", 0.1795, 0.3504, 0.512], ["O", 0.1812, 0.2165, 0.2934], ["O", 0.0055, 0.4948, 0.0877], ["O", 0.8176, 0.4984, 0.807], ["O", 0.0909, 0.395, 0.8015], ["O", 0.9261, 0.4259, 0.5996], ["O", 0.462, 0.2521, 0.2791]]}, "structure_after_r2scan": {"lattice_angstrom": [[10.574, 0.023, -0.04], [0.023, 10.645, 0.106], [-0.04, 0.106, 10.395]], "sites_fractional": [["O", 0.7483, 0.9656, 0.5536], ["O", 0.2256, 0.362, 0.0187], ["O", 0.5727, 0.0636, 0.7078], ["Hf", 0.2971, 0.7567, 0.8061], ["O", 0.986, 0.9209, 0.9962], ["Hf", 0.2156, 0.673, 0.3186], ["O", 0.5917, 0.5091, 0.6783], ["O", 0.7231, 0.4655, 0.4595], ["O", 0.1289, 0.6598, 0.7416], ["Hf", 0.8364, 0.3735, 0.0994], ["O", 0.0226, 0.0329, 0.2047], ["O", 0.777, 0.1092, 0.1485], ["O", 0.2227, 0.4997, 0.2616], ["Hf", 0.6077, 0.6807, 0.1078], ["O", 0.5227, 0.3225, 0.8512], ["Hf", 0.9073, 0.3351, 0.7748], ["O", 0.5405, 0.1014, 0.004], ["O", 0.7758, 0.2245, 0.6795], ["Hf", 0.4696, 0.5903, 0.5421], ["Hf", 0.1421, 0.9121, 0.1138], ["O", 0.9277, 0.3471, 0.2783], ["O", 0.9636, 0.8912, 0.72], ["O", 0.5535, 0.5726, 0.2548], ["O", 0.252, 0.8848, 0.2792], ["O", 0.1347, 0.643, 0.4826], ["Sc", 0.8891, 0.0589, 0.6741], ["O", 0.0083, 0.2519, 0.0489], ["Hf", 0.3531, 0.0333, 0.6449], ["O", 0.0849, 0.7334, 0.184], ["O", 0.4275, 0.9082, 0.8009], ["O", 0.9744, 0.6875, 0.9358], ["Hf", 0.9087, 0.6741, 0.1213], ["O", 0.9538, 0.1553, 0.4993], ["Hf", 0.5855, 0.408, 0.3265], ["O", 0.77, 0.5452, 0.1194], ["O", 0.7943, 0.2659, 0.9353], ["O", 0.9975, 0.8999, 0.4533], ["O", 0.6428, 0.7172, 0.5204], ["Sc", 0.1142, 0.5479, 0.9186], ["O", 0.6928, 0.2294, 0.403], ["O", 0.2982, 0.5885, 0.9052], ["Sc", 0.1508, 0.4869, 0.6195], ["Hf", 0.6053, 0.0906, 0.5049], ["Sc", 0.5822, 0.8448, 0.6819], ["O", 0.4984, 0.8251, 0.1573], ["O", 0.2289, 0.8768, 0.6551], ["O", 0.5462, 0.6045, 0.9532], ["Hf", 0.8554, 0.3205, 0.4535], ["Hf", 0.0775, 0.0681, 0.3851], ["O", 0.3835, 0.7036, 0.4065], ["Hf", 0.5974, 0.1491, 0.1832], ["Hf", 0.3201, 0.269, 0.423], ["Hf", 0.9059, 0.0899, 0.0214], ["O", 0.7898, 0.0187, 0.8638], ["O", 0.4392, 0.4287, 0.4474], ["Hf", 0.8041, 0.808, 0.4494], ["O", 0.3381, 0.5045, 0.6626], ["Hf", 0.7671, 0.5715, 0.6459], ["Hf", 0.4628, 0.4978, 0.8263], ["O", 0.8187, 0.7478, 0.2784], ["Sc", 0.3771, 0.0068, 0.9533], ["Hf", 0.1256, 0.3642, 0.18], ["Hf", 0.8564, 0.8252, 0.8723], ["Hf", 0.0698, 0.7872, 0.6011], ["O", 0.6638, 0.3299, 0.1638], ["O", 0.0038, 0.1573, 0.8153], ["O", 0.5709, 0.0196, 0.325], ["Hf", 0.1672, 0.2213, 0.9092], ["O", 0.443, 0.1836, 0.5463], ["Sc", 0.439, 0.8726, 0.3291], ["O", 0.7318, 0.7424, 0.754], ["O", 0.3019, 0.1309, 0.8059], ["O", 0.8985, 0.6894, 0.5608], ["O", 0.2348, 0.0837, 0.4945], ["Hf", 0.6374, 0.1787, 0.8427], ["O", 0.7618, 0.7797, 0.0349], ["O", 0.4764, 0.9303, 0.5311], ["O", 0.2601, 0.8484, 0.9716], ["O", 0.4513, 0.7029, 0.7039], ["O", 0.2206, 0.0813, 0.0371], ["O", 0.1812, 0.3519, 0.51], ["O", 0.1794, 0.2174, 0.2917], ["O", 0.0041, 0.496, 0.0858], ["O", 0.8276, 0.495, 0.8139], ["O", 0.0951, 0.3932, 0.8008], ["O", 0.9284, 0.426, 0.5987], ["O", 0.4593, 0.2571, 0.2749]]}, "run_times": ["r²SCAN and HSE06 on the channel's crystal in our DFT code (8 atoms): 8 s on 16 vCPUs (Intel Xeon).", "melt, quench and vibrations of the glass with PET-MAD, 6 runs (87 atoms): 2,039 to 2,196 s each on 4 vCPUs (AMD EPYC).", "r²SCAN relaxation of the glass in our DFT code, 6 runs (87 atoms): 123 to 295 s each on 16 vCPUs (AMD EPYC, Intel Xeon).", "levels of the glass in our DFT code, once with HSE06 and twice with dielectric-dependent PBE0, 6 runs (87 atoms): 292 to 955 s each on 16 vCPUs (AMD EPYC, Intel Xeon).", "melt and quench of the insulator on the channel with PET-MAD, 10 runs (267 atoms): 699 to 1,889 s each on 16 vCPUs (AMD EPYC, Intel Xeon).", "r²SCAN relaxation of the stack in our DFT code, 10 runs (363 atoms): 223 to 394 s each on 16 vCPUs (AMD EPYC, Intel Xeon)."]}